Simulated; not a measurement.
{"material": "amorphous SiO₂/largely crystalline HfO₂ with an oxide layer of 50% Dy and 50% Zr, at 10.9×10¹⁴ cations/cm²", "family": "thinner and thicker dipole layers between amorphous silica and largely crystalline hafnia", "design": {"dopant": "Dy", "codopant": "Zr", "share": 50, "cations": 12}, "added_cations_1e14_per_cm2": {"Dy": 5.44, "Zr": 5.44}, "method": "Learned potentials made this structure. NEP89 quenched the two films, and PET-MAD relaxed them, and then, with every mass set to 25 u, melted the middle of the stack at 5000 K, held it at 3200 K for 4.5 ps, cooled it to 1400 K in 9 ps and then to 100 K, and relaxed it. r²SCAN in our DFT code at 500 eV (PAW, Γ point, dipole correction) then relaxed it for up to 12 steps, towards 0.12 eV/Å. Atoms tagged 0 stayed where the potentials put them, and those tagged 2 moved as one body. The undoped stacks' and crystalline oxides' values were calculated beforehand in our DFT code, with the same PAW files. A threshold shift is the vacuum step of a blank, which is the same stack with a layer of HfO₂, less this stack's. The learned potential is poor for open 4f shells, so it melted Y in place of Dy, and only the DFT relaxation tells the two apart. There Dy is trivalent, with its 4f electrons held in the core, so their levels are left out of the gap. The blank's layer has as many cations as this one. What HSE06 adds to the blank is taken from a blank with eight. No cell was tested for whether bonds still join the silica to the hafnia.", "check_against_measurements": "At this dose the method failed its check. With La, Al and Y, mean shifts from the blank were 0.37 V off, where predicting no shift gives 0.29, though the three came out in the measured order. From the stack with no layer, which wasn't the check's zero, they were 0.20 V off. The measured values were interpolated or scaled from other doses, and the other elements and quantities are unchecked at this one. Measured with Dy alone, in other stacks: about −0.25 V from a 1 nm cap, of which an unknown share reached the interface (Van Elshocht et al., Journal of Vacuum Science and Technology B 27, 209, 2009). No measured shift was compared for Zr.", "limits": "There is no silicon channel, gate metal or fixed charge, and the layer was put at the interface by hand. The potentials have no explicit long-range electrostatics. PET-MAD's energies favour large dipoles more than r²SCAN's do, so it probably exaggerates differences between layers. The slab's free faces can set its gap. The melt's height is fixed by an assumed volume for each oxide, which the added thickness mostly repeats.", "note": "This is one small glass. Its step scatters from glass to glass by 0.6 to 1.2 V, depending on the layer, so only the mean of many is a prediction. A state's shares are as our DFT code divides it among the atoms, and another division would give other shares.", "caution": "Some of these results are doubtful; see the notes after them.", "zero_of_the_shifts": "The blank only adds HfO₂ to HfO₂, which should shift nothing, yet its vacuum step lies 0.41 ± 0.05 V from that of the stack with no layer, for an unknown cause. So the zero of these shifts is unsure by about that much, and those from the blank were mostly more negative than the measured ones. This layer's mean shift is negative from the blank and positive from the stack with no layer, so the calculation doesn't show which way it moves a threshold.", "threshold_shift_of_all_cells_V": {"mean": -0.297, "standard_error": 0.068, "cells": 128, "mean_from_the_stack_with_no_layer": 0.113}, "r2SCAN": {"vacuum_step_hafnia_less_silica_eV": -1.799, "slab_gap_eV": 4.261, "highest_filled_state_shares": {"O": 0.95, "Si": 0.01, "Hf": 0.0, "Zr": 0.01, "Dy": 0.01}, "lowest_empty_state_shares": {"O": 0.4, "Si": 0.01, "Hf": 0.14, "Zr": 0.42, "Dy": 0.03}, "threshold_shift_V": 0.452, "largest_force_left_eV_per_angstrom": 1.057, "dopants": {"Dy": {"effective_coordination_number": 5.05, "oxygen_bond_angstrom": 2.241, "share_of_its_oxygens_on_Si": 0.52, "share_of_its_oxygens_on_Hf": 0.28}, "Zr": {"effective_coordination_number": 5.16, "oxygen_bond_angstrom": 2.072, "share_of_its_oxygens_on_Si": 0.18, "share_of_its_oxygens_on_Hf": 0.57}}, "Si_O_Si_bridges": 41, "oxygens_on_one_Si": 14, "O_O_bonds": 0}, "HSE06_on_that_structure": {"vacuum_step_hafnia_less_silica_eV": -1.919, "slab_gap_eV": 5.355}, "structure_from_the_learned_potentials": {"cell_angstrom": [10.5, 10.5, 30.0], "elements": "O Si Si Si O O O Si O O O O O O O Si O O Si Si O O Si O O Si O O Si O Si O Si O Si O O O Si O O O O O Si Si O O O Si O O O O Si O O Si O O O O O Si O Si O Si Si Si O O O O Hf O O O Hf Hf O Hf O Hf Hf O O Hf O O O O Hf O O O O Hf Hf O O O Hf O O Hf O O O O Hf O Hf Hf O O Hf Hf Hf O O O O O O O O O Hf O O Hf Hf Hf Hf O O O O Hf O O O O Zr Zr O O O Dy O O O O O O Dy Dy O O O Zr Dy O O O Zr Zr O Dy O O Dy O O O Zr", "tags": "000101011001010100111011011100010111100000010000100101010111101011000101121212111112222212121112122222221121222112121211212212111121221211222111111111111111111111111111111111111", "positions_angstrom": [[7.743, 0.365, 5.41], [9.655, 6.299, 8.029], [7.18, 1.645, 6.285], [6.963, 6.014, 12.785], [1.966, 5.513, 5.612], [2.678, 3.638, 9.623], [10.245, 7.582, 7.244], [1.55, 0.016, 9.679], [0.557, 9.919, 10.733], [6.762, 8.245, 5.216], [7.498, 1.3, 7.863], [1.128, 2.55, 11.584], [8.402, 5.485, 7.379], [5.926, 5.815, 19.192], [0.429, 5.288, 7.951], [0.703, 3.958, 12.353], [3.124, 0.401, 6.637], [3.268, 7.054, 7.375], [0.343, 7.282, 13.969], [9.633, 6.282, 11.203], [5.795, 8.3, 10.92], [9.973, 4.476, 5.659], [4.755, 7.06, 11.084], [5.642, 9.444, 14.624], [5.882, 6.712, 7.203], [9.729, 2.13, 14.274], [5.233, 0.345, 11.718], [7.211, 10.218, 9.985], [1.796, 0.036, 7.507], [5.55, 1.588, 6.086], [4.544, 6.226, 7.961], [9.857, 6.319, 14.915], [3.195, 3.532, 8.053], [9.53, 6.702, 9.627], [4.238, 1.201, 12.689], [10.184, 3.618, 13.635], [2.076, 4.623, 12.772], [1.057, 1.199, 8.401], [6.973, 10.341, 8.412], [4.412, 6.795, 5.077], [4.245, 4.676, 7.579], [9.366, 8.758, 5.225], [4.045, 2.17, 8.162], [7.354, 9.634, 12.543], [7.913, 9.271, 5.805], [8.308, 4.665, 5.981], [7.144, 5.593, 5.178], [2.264, 9.379, 8.552], [7.236, 7.653, 17.41], [2.872, 6.86, 5.797], [5.365, 10.351, 8.054], [4.572, 6.444, 9.584], [7.734, 9.245, 7.454], [2.702, 0.928, 10.377], [6.051, 6.814, 5.592], [10.334, 4.831, 11.305], [7.751, 3.126, 5.955], [6.35, 9.77, 11.274], [1.823, 6.766, 14.434], [8.122, 9.521, 15.009], [1.722, 3.722, 17.658], [1.903, 3.441, 7.041], [8.086, 6.196, 11.662], [0.908, 4.65, 6.518], [5.062, 2.02, 13.851], [7.048, 8.926, 13.963], [0.64, 10.018, 6.536], [0.274, 8.526, 6.044], [4.538, 0.976, 7.204], [2.56, 2.5, 10.764], [1.712, 7.989, 5.407], [8.308, 2.488, 15.065], [5.963, 9.361, 19.304], [2.162, 5.805, 23.102], [9.806, 2.288, 20.824], [10.135, 2.309, 22.896], [8.631, 2.327, 18.893], [2.163, 9.305, 23.105], [4.684, 2.35, 20.806], [4.585, 5.847, 20.758], [6.052, 0.585, 21.225], [9.806, 5.813, 20.812], [0.893, 9.344, 19.267], [3.628, 9.304, 24.502], [6.293, 0.561, 23.401], [7.408, 2.312, 23.103], [4.88, 5.81, 22.918], [6.293, 7.559, 23.401], [4.691, 4.145, 17.35], [4.923, 0.558, 24.875], [6.084, 2.295, 19.301], [7.738, 4.061, 24.919], [9.945, 9.291, 20.759], [3.522, 4.067, 21.109], [0.717, 4.02, 21.272], [7.405, 9.31, 23.106], [3.504, 0.572, 21.046], [3.628, 2.303, 24.503], [8.885, 2.309, 24.483], [10.177, 7.559, 24.85], [7.737, 0.562, 24.918], [10.134, 5.808, 22.895], [3.627, 5.804, 24.5], [4.88, 9.309, 22.919], [0.662, 5.716, 19.342], [2.063, 0.609, 19.577], [2.48, 7.553, 24.919], [0.376, 1.68, 15.331], [2.48, 4.054, 24.918], [4.924, 7.555, 24.876], [1.048, 0.554, 23.383], [8.529, 9.249, 19.144], [1.886, 7.384, 19.33], [1.048, 4.054, 23.381], [3.301, 2.36, 19.24], [2.48, 0.554, 24.923], [0.036, 2.152, 17.328], [8.885, 5.808, 24.483], [2.022, 4.074, 19.673], [1.373, 7.407, 17.345], [10.178, 4.056, 24.851], [0.746, 7.544, 21.157], [10.176, 0.559, 24.851], [4.924, 4.058, 24.877], [5.984, 7.539, 21.218], [4.881, 2.311, 22.92], [4.696, 1.111, 16.598], [9.838, 0.148, 17.192], [4.61, 9.344, 20.808], [3.465, 7.682, 20.748], [2.163, 2.303, 23.105], [7.268, 7.518, 19.534], [1.048, 7.555, 23.381], [8.884, 9.308, 24.483], [7.248, 0.611, 19.49], [7.407, 5.809, 23.104], [1.853, 1.027, 17.469], [8.68, 3.986, 20.949], [7.738, 7.559, 24.917], [6.293, 4.06, 23.401], [10.133, 9.309, 22.896], [3.154, 5.73, 19.248], [8.724, 0.559, 20.901], [8.427, 5.82, 19.282], [8.527, 4.662, 15.335], [8.342, 9.298, 17.009], [3.586, 7.528, 12.058], [8.731, 7.603, 21.018], [10.01, 4.005, 16.54], [1.306, 5.373, 16.194], [0.759, 0.53, 21.249], [0.681, 2.244, 19.374], [3.257, 9.319, 15.917], [6.937, 0.136, 17.328], [3.437, 9.681, 18.878], [2.98, 0.326, 13.166], [1.253, 9.506, 16.56], [0.826, 10.456, 12.766], [6.984, 7.329, 13.773], [3.78, 2.607, 11.862], [7.288, 4.858, 16.807], [4.705, 9.518, 17.309], [4.002, 4.298, 13.624], [10.394, 7.211, 12.367], [7.173, 4.762, 13.756], [2.859, 3.719, 15.339], [7.296, 4.08, 19.426], [5.474, 5.904, 16.901], [6.047, 4.102, 21.16], [6.433, 1.12, 15.267], [5.515, 5.862, 12.02], [4.527, 7.559, 17.452], [3.745, 7.953, 14.221], [0.437, 8.876, 14.38], [4.647, 6.065, 15.011], [9.577, 1.07, 13.122], [3.433, 2.672, 16.947]]}, "structure_after_r2SCAN": {"cell_angstrom": [10.5, 10.5, 30.0], "elements": "O Si Si Si O O O Si O O O O O O O Si O O Si Si O O Si O O Si O O Si O Si O Si O Si O O O Si O O O O O Si Si O O O Si O O O O Si O O Si O O O O O Si O Si O Si Si Si O O O O Hf O O O Hf Hf O Hf O Hf Hf O O Hf O O O O Hf O O O O Hf Hf O O O Hf O O Hf O O O O Hf O Hf Hf O O Hf Hf Hf O O O O O O O O O Hf O O Hf Hf Hf Hf O O O O Hf O O O O Zr Zr O O O Dy O O O O O O Dy Dy O O O Zr Dy O O O Zr Zr O Dy O O Dy O O O Zr", "tags": "000101011001010100111011011100010111100000010000100101010111101011000101121212111112222212121112122222221121222112121211212212111121221211222111111111111111111111111111111111111", "positions_angstrom": [[7.743, 0.365, 5.41], [9.655, 6.299, 8.029], [7.18, 1.645, 6.285], [7.064, 6.116, 12.732], [1.966, 5.513, 5.612], [2.656, 3.651, 9.598], [10.245, 7.582, 7.244], [1.549, -0.008, 9.673], [0.593, 9.831, 10.716], [6.762, 8.245, 5.216], [7.498, 1.3, 7.863], [0.971, 2.507, 11.371], [8.402, 5.485, 7.379], [6.133, 5.68, 18.869], [0.429, 5.288, 7.951], [0.466, 3.87, 12.137], [3.124, 0.401, 6.637], [3.268, 7.054, 7.375], [0.737, 7.009, 13.839], [9.689, 6.352, 11.181], [5.622, 8.373, 10.936], [9.973, 4.476, 5.659], [4.855, 6.928, 11.079], [5.944, 9.652, 14.628], [5.882, 6.712, 7.203], [9.807, 1.917, 14.137], [5.276, 0.45, 11.747], [7.183, 10.209, 9.978], [1.796, 0.036, 7.507], [5.55, 1.588, 6.086], [4.544, 6.226, 7.961], [10.228, 6.049, 14.768], [3.195, 3.532, 8.053], [9.534, 6.736, 9.608], [4.204, 1.284, 12.672], [10.098, 3.431, 13.489], [1.769, 4.669, 12.492], [1.057, 1.199, 8.401], [6.973, 10.341, 8.412], [4.412, 6.795, 5.077], [4.245, 4.676, 7.579], [9.366, 8.758, 5.225], [4.045, 2.17, 8.162], [7.401, 9.592, 12.439], [7.913, 9.271, 5.805], [8.308, 4.665, 5.981], [7.144, 5.593, 5.178], [2.264, 9.379, 8.552], [7.818, 7.317, 17.237], [2.872, 6.86, 5.797], [5.365, 10.351, 8.054], [4.58, 6.42, 9.567], [7.734, 9.245, 7.454], [2.704, 0.915, 10.352], [6.051, 6.814, 5.592], [9.946, 4.742, 11.237], [7.751, 3.126, 5.955], [6.309, 9.798, 11.264], [2.203, 6.477, 14.365], [8.463, 8.928, 14.738], [1.9, 3.502, 17.484], [1.903, 3.441, 7.041], [8.243, 6.71, 11.83], [0.908, 4.65, 6.518], [4.98, 2.14, 13.836], [7.165, 8.886, 13.86], [0.64, 10.018, 6.536], [0.274, 8.526, 6.044], [4.538, 0.976, 7.204], [2.473, 2.485, 10.7], [1.712, 7.989, 5.407], [8.44, 2.332, 14.978], [6.166, 9.129, 18.99], [2.396, 5.6, 22.839], [10.039, 2.071, 20.588], [10.369, 2.105, 22.632], [8.865, 2.072, 18.607], [2.396, 9.101, 22.842], [4.922, 2.145, 20.521], [4.859, 5.642, 20.497], [6.293, 0.346, 20.953], [10.058, 5.58, 20.546], [1.071, 9.147, 19.002], [3.862, 9.1, 24.239], [6.526, 0.357, 23.138], [7.642, 2.108, 22.84], [5.114, 5.606, 22.655], [6.526, 7.355, 23.138], [4.734, 3.938, 17.087], [5.157, 0.354, 24.612], [6.324, 2.079, 19.039], [7.972, 3.857, 24.656], [10.159, 9.102, 20.501], [3.779, 3.872, 20.86], [0.96, 3.831, 21.018], [7.639, 9.106, 22.843], [3.764, 0.347, 20.768], [3.862, 2.099, 24.24], [9.119, 2.105, 24.22], [10.411, 7.355, 24.587], [7.971, 0.358, 24.655], [10.367, 5.604, 22.632], [3.861, 5.6, 24.237], [5.114, 9.105, 22.656], [0.92, 5.542, 19.082], [2.306, 0.4, 19.331], [2.714, 7.349, 24.656], [0.522, 1.552, 15.142], [2.714, 3.85, 24.655], [5.157, 7.351, 24.613], [1.282, 0.35, 23.12], [8.727, 9.109, 18.933], [2.162, 7.241, 19.173], [1.282, 3.85, 23.118], [3.512, 2.149, 19.014], [2.714, 0.35, 24.66], [0.18, 1.929, 17.156], [9.119, 5.604, 24.22], [2.284, 3.89, 19.444], [1.786, 7.231, 17.179], [10.412, 3.852, 24.588], [0.995, 7.359, 20.932], [10.409, 0.355, 24.588], [5.157, 3.854, 24.614], [6.243, 7.336, 20.959], [5.115, 2.107, 22.657], [4.847, 1.011, 16.562], [10.041, -0.072, 16.948], [4.862, 9.117, 20.543], [3.719, 7.453, 20.584], [2.397, 2.099, 22.842], [7.57, 7.309, 19.257], [1.281, 7.351, 23.118], [9.118, 9.104, 24.22], [7.488, 0.383, 19.235], [7.641, 5.605, 22.841], [2.044, 0.832, 17.244], [8.922, 3.744, 20.66], [7.972, 7.354, 24.654], [6.526, 3.856, 23.138], [10.367, 9.105, 22.632], [3.416, 5.566, 18.999], [8.949, 0.37, 20.681], [8.668, 5.574, 19.064], [8.796, 4.484, 15.202], [8.555, 9.095, 16.721], [3.731, 7.035, 12.225], [9.005, 7.386, 20.742], [10.176, 3.83, 16.48], [1.469, 5.23, 16.164], [1.008, 0.316, 21.0], [0.908, 2.021, 19.158], [3.461, 9.262, 15.729], [7.134, -0.07, 17.045], [3.605, 9.314, 18.655], [2.968, 0.386, 13.134], [1.486, 9.279, 16.432], [0.925, 10.2, 12.768], [6.548, 7.404, 13.622], [3.664, 2.65, 11.829], [7.449, 4.439, 16.715], [4.953, 9.454, 17.049], [3.701, 4.49, 13.338], [10.759, 7.066, 12.245], [7.501, 4.959, 13.724], [2.776, 3.667, 15.091], [7.55, 3.856, 19.098], [5.738, 5.584, 16.655], [6.292, 3.927, 20.855], [6.442, 1.286, 15.176], [5.822, 5.718, 11.762], [5.253, 7.575, 16.561], [4.172, 7.691, 14.364], [0.778, 8.586, 14.32], [4.86, 5.648, 14.851], [9.633, 0.805, 13.048], [3.464, 2.514, 16.59]]}, "notes_on_the_results": {"known_limit": "Where our DFT code holds a lanthanide's 4f shell in the core, it uses pslibrary's PAW files with an added f projector. That projector was set by agreement with VASP, so a repeat in VASP isn't wholly independent. "}, "run_times": ["melt and quench of 2 cells with the learned potential PET-MAD, 64 runs (177 atoms): 2,281 to 5,021 s each on 4 vCPUs (AMD EPYC, Intel Xeon).", "r²SCAN relaxation in our DFT code, 128 runs (177 atoms): 111 to 1,542 s each on 16 vCPUs (AMD EPYC, Intel Xeon).", "HSE06 single point in our DFT code, 4 runs (177 atoms): 526 to 774 s each on 16 vCPUs (AMD EPYC)."]}